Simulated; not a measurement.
{"formula": "Ag2In", "space_group": "C2/c", "property": "optical response and colour of a metal", "method": {"name": "r²SCAN", "program": "dft", "known_error": "In our tests on 21 metals, its reflectance near 633 nm missed the measured one by 4 percentage points in the median, but by 19 to 28 in copper, TiN and AuAl₂, and in an earlier test by 38 in VN."}, "notes": ["The spectrum is that of independent particles, without local fields or spin–orbit coupling. The free electrons' damping isn't calculated, but taken as 0.1 eV. The transitions between bands are smeared by 0.1 eV, and their lifetimes, which would smooth peaks and dips, are left out.", "A reflectance is a flat surface's at normal incidence, and the colour is that of its mirror reflection in daylight. They and ε are means over polarisations. The film is free-standing and has that mean ε, and the sunlight is AM1.5G. The sphere is far smaller than the wavelength, and a value for a range is a mean over photon energy. The dip is the lowest clear local minimum from 390 to 750 nm, and its place is only rough.", "r²SCAN puts the filled d bands of Ag too high, so any transitions from them begin too low, in a true metal by some tenths of an eV.", "The lowest plasmon is taken as the first energy at which ε₁ rises through zero with an ε₂ under 2, or under 5 if that zero is sharp. The strongest peak of energy loss can lie far higher. Over 8 eV ε₁ often grazes zero, so the plasmon can be many eV wide, and another zero could have counted. Its energy hasn't been tested against measurement."], "structure": {"cell": {"a": 8.933, "b": 5.208, "c": 5.781, "beta": 122.53}, "sites": [["Ag", "8f", 0.1665, 0.086, 0.2553], ["In", "4e", 0, 0.5983, 0.25]], "relaxed_in": "r²SCAN", "starting_structure": "a calculated one, made by putting other elements into a structure from the Materials Project or the Crystallography Open Database and relaxing it with the learned potential PET-OMat"}, "values": {"unscreened_plasma_energy_of_free_electrons_eV": 7.66, "least_unscreened_plasma_energy_over_polarisations_eV": 7.44, "polarisation_of_plasmon_and_onset": "none, as they are those of the mean ε", "lowest_plasmon_eV": 9.25, "interband_onset_eV": null, "reflectance_percent": {"450 nm": 68, "550 nm": 68, "633 nm": 71, "650 nm": 73}, "permittivity_at_633_nm": {"ε1": -15, "ε2": 15}, "dip_in_reflectance": {"wavelength_nm": 540, "reflectance_percent": 68}, "interband_ε2": {"0.5 eV": 67, "0.75 eV": 39, "1 eV": 26, "1.25 eV": 21, "1.5 eV": 18, "2 eV": 14, "3 eV": 9.7, "5 eV": 2.9}, "plasmonic_quality_−ε1/ε2_at_633_nm": 1.0, "colour_CIELAB": {"L*": 86, "a*": 1, "b*": 0, "C*": 1}, "sunlight_absorbed_by_an_opaque_piece_percent": 22, "daylight_through_a_10_nm_film_percent": 25, "width_of_hyperbolic_range_eV": 0.0, "absorption_of_a_small_sphere_in_water_um2_per_um3": {"400 to 700 nm": 14, "700 to 1350 nm": 2.9}, "mean_interband_ε2_from_800_to_2500_nm": 31}, "ground_state": {"method": "r²SCAN", "program": "dft", "energy_above_hull_meV_per_atom": 12, "magnetic_order": "none"}, "notes_on_the_results": {"notes": ["The free electrons' plasma energy is 7.66 eV (7.9 at 22° from c, 7.7 at 55° from a and 7.4 along b). With the transitions between bands, the lowest plasmon lies at 9.25 eV, where the mean ε₁ rises through zero and ε₂, with the free electrons' part, is 1.9.", "The mean ε₂ of the transitions between bands is already over 1 at 0.3 eV, the lowest energy that is looked at, so no onset is given. A clear window, in which it stays under 1 just above the plasmon, is looked for only where the plasmon lies under 5 eV.", "At 633 nm, by axis, ε is −24 + 17i at 4° from c, −10 + 12i nearly perpendicular to the bc plane and −10 + 16i along b. Depending on the polarisation, the reflectance runs from 65 to 81%, a contrast of 15 points by the unrounded values.", "The absorption of a small sphere of it in water has no strong, clear peak between 0.5 and 5 eV, but rises to 161 μm² per μm³ by 5 eV. The sphere's plasmon needs ε₁ near −3.5 and a small ε₂."]}, "run_times": {"this_property": ["r²SCAN single point with independent-particle optics (6 atoms, 576 k-points, 34 empty bands): 28 min on 4 vCPUs (AMD EPYC)."]}}